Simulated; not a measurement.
{"formula": "Rb2MgMnBr6", "space_group": "R-3m", "property": "refractive index and optical absorption", "method": {"name": "r²SCAN+U+rVV10 by independent particles, moved to HSE06's gap, without excitons, local fields, phonons or spin–orbit coupling", "program": "dft", "known_error": "We have no test on magnets, and in our tests on 54 other crystals with direct gaps over 1.2 eV, it missed the refractive index measured below the gap by 3% on average."}, "notes": ["In a magnet one shift for all transitions is crude, and those within an ion's own shell, which colour many such crystals, are missing.", "The onsets share the error of HSE06's gap. We have no test on such salts of divalent manganese, and in our tests on ten ionic halides without moments, to which it gave 4 to 6 eV, HSE06 was 1.1 to 2.6 eV narrower than the measured band gap.", "The remaining notes are on the crystal's structure and ground state.", "In our tests on five chlorides and bromides, the gap in r²SCAN with a U was up to 1.5 eV too narrow.", "r²SCAN+U+rVV10 can choose the wrong magnetic order, or give one to a crystal that really has none."], "caution": "Some of these results are doubtful; see the notes after them.", "structure": {"cell": {"a": 7.471, "c": 37.694}, "sites": [["Rb", "6c", 0, 0, 0.1238], ["Rb", "6c", 0, 0, 0.2925], ["Mg", "6c", 0, 0, 0.4147], ["Mn", "3a", 0, 0, 0], ["Mn", "3b", 0, 0, 0.5], ["Br", "18h", 0.1649, 0.8351, 0.4571], ["Br", "18h", 0.1668, 0.8332, 0.0411]], "relaxed_in": "r²SCAN+U+rVV10 (U = 1.7 eV on Mn)", "starting_structure": "a calculated one from the Alexandria database"}, "values": {"refractive_index_at_long_wavelengths": 1.8, "electronic_permittivity": 3.25, "refractive_index_at_589_nm": 1.84, "birefringence_at_long_wavelengths": 0.006, "birefringence_at_589_nm": 0.006, "abbe_number": 32, "onset_of_direct_absorption_at_1_per_μm_eV": 5.05, "onset_above_band_gap_eV": 0.83, "onset_of_direct_absorption_at_10_per_μm_eV": 5.32, "direct_absorption_at_589_nm_per_μm": 0, "efficiency_of_an_ideal_solar_cell_0.5_μm_thick_by_direct_absorption_percent": 0.0}, "ground_state": {"method": "r²SCAN+U+rVV10", "program": "dft", "energy_above_hull_meV_per_atom": 14, "magnetic_order": "antiferromagnetic"}, "notes_on_the_results": {"notes": ["Every transition is moved up by 0.54 eV, which makes the least direct gap 4.23 eV, as in HSE06. That is also its band gap.", "The transition across r²SCAN+U+rVV10's least direct gap is forbidden or nearly so: its Kane energy 2|p|²/m is under 0.01 eV. The first transition at that point whose mean Kane energy is 1 eV or more lies 0.87 eV higher.", "Direct absorption that is under 1 per μm, but can still matter in a thick piece, begins at the least direct gap of 4.23 eV.", "Some polarisation reaches 1 per μm at 4.71 eV, but from 4.80 to 5.00 eV none does, and only at 5.10 eV do they all. By axis, it is first reached at 5.03 eV across c and 4.73 eV along c. In between, the strongest absorption falls back to 0.47 per μm, at 4.87 eV.", "Up to 11 eV, the mean ε₂, smoothed by 0.1 eV, has peaks of 1.8 at 5.6 eV and 5.2 at 8.7 eV.", "A weaker band lies below the main absorption, and the onset at 1 per μm may be either's."]}, "run_times": {"this_property": ["HSE06 single point with band energies (40 atoms, 9 k-points, bands at 8 k-points, spin-polarised): 3.9 min on 32 vCPUs (Intel Xeon).", "r²SCAN+U+rVV10 single point with independent-particle optics (40 atoms, 32 k-points, 16-point k-mesh for the optics, 401 bands, k·p interpolation between the k-points, spin-polarised): 6.7 min on 16 vCPUs (Intel Xeon).", "r²SCAN+U+rVV10 single point with independent-particle optics (40 atoms, 32 k-points, 1 k-point for the optics, 121 empty bands, spin-polarised): 3.7 min on 16 vCPUs (Intel Xeon).", "Together these used 4.8 vCPU-hours."]}}